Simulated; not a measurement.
{"series": "CH3N(CH)CH3* → N(CH3)2* + CH*, on the clean faces of conductors", "what_changes": "the face", "about": "These values are gathered from the members' own records, and the series may have further members that aren't given here. A pair of members is compared in the methods that have both. The methods disagree on it if two put it in opposite orders, each by more than any stated margin, and it's otherwise too close to tell if one is within that margin. Signs are counted likewise. A percentage is null where the mean size is within the margin. Agreement between methods doesn't show that they're right.", "quantities": [{"quantity": "the reaction's energy, in eV", "methods_and_checks": ["Plane-wave PAW DFT. rev-vdW-DF2 made the structures and vibrations, from starts that learned potentials proposed, and r²SCAN+rVV10, optB88-vdW and RPBE are single points on those structures. optB88-vdW is close kin to rev-vdW-DF2, so their agreement shows little, and RPBE has no dispersion, so it binds large fragments too weakly. A star marks what is adsorbed. Each fragment is alone in its cell on a clean face, where a film that grows is crowded and rough. Energies are electronic, with no zero-point energy unless they say so. Against 9 binding energies of H, O and small molecules on Ru, Rh and Ir, derived from measurements, the mean absolute error was 0.33 eV (29% of the mean size) in rev-vdW-DF2, 0.49 (43%) in r²SCAN+rVV10, 0.33 (29%) in optB88-vdW and 0.29 (25%) in RPBE. In rev-vdW-DF2, all of them were too strong. RPBE's error is mostly that of NH₃ and two alkanes, which it binds too weakly or not at all. In rev-vdW-DF2, 7 differences between them of over 0.2 eV (0.61 on average) were 25% off, and 100% had the right sign. So rev-vdW-DF2 missed our pass mark (0.2 eV and 25%, with differences under 50% off and 85% right in sign). Trends between faces are barely tested. No measured case had a halogen, a precursor or a large ligand, or was on Mo or a compound."], "members": [{"member": "Al₃Ti(110)", "rev-vdW-DF2": -0.86, "r²SCAN+rVV10": -0.91, "optB88-vdW": -0.89, "RPBE": -0.81}, {"member": "D0₂₃-ZrAl₃(110)", "rev-vdW-DF2": -1.36, "r²SCAN+rVV10": -1.54, "optB88-vdW": -1.43, "RPBE": -1.35}, {"member": "NiAl(110)", "rev-vdW-DF2": -0.02, "r²SCAN+rVV10": -0.02, "optB88-vdW": -0.07, "RPBE": -0.05}, {"member": "θ-CuAl₂(101)", "rev-vdW-DF2": -0.52, "r²SCAN+rVV10": -0.61, "optB88-vdW": -0.61, "RPBE": -0.52}], "agreement": {"margin": 0.05, "all methods but RPBE": {"on_each_member's_sign": {"agree": 3, "disagree": 0, "too_close_to_tell": 1}, "on_each_pair's_order": {"agree": 6, "disagree": 0}}, "all methods": {"on_each_member's_sign": {"agree": 3, "disagree": 0, "too_close_to_tell": 1}, "on_each_pair's_order": {"agree": 6, "disagree": 0}}, "r²SCAN+rVV10 against rev-vdW-DF2": {"on_each_member's_sign": {"agree": 3, "disagree": 0, "too_close_to_tell": 1}, "on_each_pair's_order": {"agree": 6, "disagree": 0}, "mean_difference": -0.08, "mean_absolute_difference_as_percent_of_the_mean_size": 11.6, "mean_absolute_difference_in_changes_between_members_as_percent_of_their_mean_size": 13.3}, "optB88-vdW against rev-vdW-DF2": {"on_each_member's_sign": {"agree": 3, "disagree": 0, "too_close_to_tell": 1}, "on_each_pair's_order": {"agree": 6, "disagree": 0}, "mean_difference": -0.06, "mean_absolute_difference_as_percent_of_the_mean_size": 8.7, "mean_absolute_difference_in_changes_between_members_as_percent_of_their_mean_size": 4.6}, "RPBE against rev-vdW-DF2": {"on_each_member's_sign": {"agree": 3, "disagree": 0, "too_close_to_tell": 1}, "on_each_pair's_order": {"agree": 6, "disagree": 0}, "mean_difference": 0.0075, "mean_absolute_difference_as_percent_of_the_mean_size": 3.3, "mean_absolute_difference_in_changes_between_members_as_percent_of_their_mean_size": 5.7}}}, {"quantity": "the barrier, as the rise from the reactants to the highest of them, the top and the products, in eV", "methods_and_checks": ["Plane-wave PAW DFT. rev-vdW-DF2 made the structures and vibrations, from starts that learned potentials proposed, and r²SCAN+rVV10, optB88-vdW and RPBE are single points on those structures. optB88-vdW is close kin to rev-vdW-DF2, so their agreement shows little, and RPBE has no dispersion, so it binds large fragments too weakly. A star marks what is adsorbed. Each fragment is alone in its cell on a clean face, where a film that grows is crowded and rough. Energies are electronic, with no zero-point energy unless they say so. Against 15 barriers of small molecules on Ru, Rh, Ir and NiAl, derived from measurements (three are those of functionals that match molecular beams, one of them RPBE), the mean absolute error was 0.41 eV (46% of the mean size) in rev-vdW-DF2, 0.50 (55%) in r²SCAN+rVV10, 0.35 (39%) in optB88-vdW and 0.16 (18%) in RPBE. On average rev-vdW-DF2 put the 7 from the gas 0.56 eV (77%) too low, the 5 splittings on the surface 0.29 eV (31%) too low and the 3 recombinations 0.28 eV (22%) too high. In rev-vdW-DF2, 29 differences between them of over 0.2 eV (0.87 on average) were 58% off, and 86% had the right sign. So rev-vdW-DF2 missed our pass mark (0.2 eV and 25%, with differences under 50% off and 85% right in sign). RPBE met it. Trends between faces are barely tested. No measured case had a halogen, a precursor or a large ligand, or was on Mo or a silicide."], "members": [{"member": "Al₃Ti(110)", "rev-vdW-DF2": 0.58, "r²SCAN+rVV10": 0.65, "optB88-vdW": 0.54, "RPBE": 0.56}, {"member": "D0₂₃-ZrAl₃(110)", "rev-vdW-DF2": 0.74, "r²SCAN+rVV10": 0.82, "optB88-vdW": 0.68, "RPBE": 0.68}, {"member": "NiAl(110)", "rev-vdW-DF2": 0.9, "r²SCAN+rVV10": 0.95, "optB88-vdW": 0.91, "RPBE": 0.74}, {"member": "θ-CuAl₂(101)", "rev-vdW-DF2": 0.91, "r²SCAN+rVV10": 0.89, "optB88-vdW": 0.85, "RPBE": 0.79}], "agreement": {"margin": 0.05, "all methods but RPBE": {"on_each_member's_sign": {"agree": 4, "disagree": 0}, "on_each_pair's_order": {"agree": 5, "disagree": 0, "too_close_to_tell": 1}}, "all methods": {"on_each_member's_sign": {"agree": 4, "disagree": 0}, "on_each_pair's_order": {"agree": 5, "disagree": 0, "too_close_to_tell": 1}}, "r²SCAN+rVV10 against rev-vdW-DF2": {"on_each_member's_sign": {"agree": 4, "disagree": 0}, "on_each_pair's_order": {"agree": 5, "disagree": 0, "too_close_to_tell": 1}, "mean_difference": 0.045, "mean_absolute_difference_as_percent_of_the_mean_size": 7.0, "mean_absolute_difference_in_changes_between_members_as_percent_of_their_mean_size": 27.8}, "optB88-vdW against rev-vdW-DF2": {"on_each_member's_sign": {"agree": 4, "disagree": 0}, "on_each_pair's_order": {"agree": 5, "disagree": 0, "too_close_to_tell": 1}, "mean_difference": -0.0375, "mean_absolute_difference_as_percent_of_the_mean_size": 5.4, "mean_absolute_difference_in_changes_between_members_as_percent_of_their_mean_size": 20.0}, "RPBE against rev-vdW-DF2": {"on_each_member's_sign": {"agree": 4, "disagree": 0}, "on_each_pair's_order": {"agree": 5, "disagree": 0, "too_close_to_tell": 1}, "mean_difference": -0.09, "mean_absolute_difference_as_percent_of_the_mean_size": 11.5, "mean_absolute_difference_in_changes_between_members_as_percent_of_their_mean_size": 41.7}}}]}